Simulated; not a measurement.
{"formula": "Pd14AuZn", "space_group": "Amm2", "property": "relaxed structure and formation energy", "method": {"name": "r²SCAN", "program": "dft", "known_error": "On alloys and other crystals with few anions or none in our tests, it missed measured formation enthalpies by 0.05 eV per atom and volumes by 1.5% on average. Its competing phases and elements may have used any of our builds. Put on one zero, their energies agreed within 0.13 meV per atom in nine of ten, but about one magnetic run in fifty ended in another state."}, "notes": ["A learned potential took the relaxation's first steps, and DFT finished it. No distortion of lower symmetry was looked for, except any that an order of spins or orbitals brings, so the crystal may be unstable against one.", "The values with spin–orbit coupling rest on a further run, with no atom moved and the spins started along c. All the others leave it out.", "The hull is built from a list of measured and predicted phases of these elements, in the same method. Most of those were relaxed by a learned potential and then loosely by DFT, which in a few left the potential's cell as it was.", "In our tests the cohesive energies of 22 transition metals missed by 0.4 eV per atom on average, and a compound carries its elements' errors in proportion.", "The states at the Fermi level are averaged over about 0.1 eV.", "A label such as Pd1 counts that element's sites, in the structure's order.", "The formation energy is relative to fcc Pd (ferromagnetic in r²SCAN, unlike the real metal; the moments lower that metal by about 10 meV per Pd atom), fcc Au and hcp Zn.", "Our list of phases has no other structure of this formula, so none was compared."], "caution": "Some of these results are doubtful; see the notes after them.", "structure": {"cell": {"a": 9.096, "b": 5.524, "c": 9.569}, "sites": [["Pd", "2a", 0, 0, 0], ["Pd", "2a", 0, 0, 0.5004], ["Pd", "4c", 0.2477, 0, 0.1659], ["Pd", "4c", 0.2531, 0, 0.6678], ["Pd", "4d", 0, 0.2493, 0.7504], ["Pd", "4e", 0.5, 0.2488, 0.0819], ["Pd", "8f", 0.2514, 0.2473, 0.9163], ["Au", "2b", 0.5, 0, 0.3313], ["Zn", "2b", 0.5, 0, 0.8324]], "relaxed_in": "r²SCAN", "before_relaxation": {"source": "a calculated one from the Alexandria database", "space_group": "Amm2", "cell": {"a": 9.191, "b": 5.57, "c": 9.656}, "sites": [["Pd", "2a", 0, 0, 0], ["Pd", "2a", 0, 0, 0.5004], ["Pd", "4c", 0.2479, 0, 0.1658], ["Pd", "4c", 0.2529, 0, 0.6677], ["Pd", "4d", 0, 0.2493, 0.7503], ["Pd", "4e", 0.5, 0.249, 0.0819], ["Pd", "8f", 0.2511, 0.2477, 0.9164], ["Au", "2b", 0.5, 0, 0.3313], ["Zn", "2b", 0.5, 0, 0.8324]]}}, "values": {"formation_energy_eV_per_atom": -0.082, "energy_above_hull_meV_per_atom": 25, "cohesive_energy_eV_per_atom": 3.98, "band_gap_eV": 0.0, "states_at_fermi_level_per_eV_per_atom": 1.08, "unenhanced_sommerfeld_coefficient_mJ_per_K2_per_mol_of_atoms": 2.55, "density_g_per_cm3": 12.1, "volume_Å3_per_atom": 15.03, "magnetic_order": "ferromagnetic", "kind_of_order_is_decided_in_this_method": false, "net_moment_μB_per_formula_unit": 4.19, "formation_energy_with_spin_orbit_eV_per_atom": -0.085, "band_gap_with_spin_orbit_eV": 0.0, "states_at_fermi_level_with_spin_orbit_per_eV_per_atom": 1.16, "dimensions_of_bonding": 3, "is_polar": true, "nearest_neighbours_Å": {"Pd–Pd": 2.73, "Pd–Zn": 2.74, "Pd–Au": 2.75}, "neighbours": {"Pd1, Pd2 and Pd5": "12 Pd at 2.75 to 2.81 Å [anticuboctahedron]", "Pd3": "11 Pd at 2.75 to 2.79 Å and 1 Au at 2.79 Å [cuboctahedron]", "Pd4": "11 Pd at 2.74 to 2.81 Å and 1 Zn at 2.74 Å [cuboctahedron]", "Pd6": "8 Pd at 2.75 to 2.79 Å, 2 Au at 2.75 and 2.77 Å and 2 Zn at 2.76 and 2.77 Å [anticuboctahedron]", "Pd7": "10 Pd at 2.73 to 2.80 Å, 1 Zn at 2.76 Å and 1 Au at 2.78 Å [cuboctahedron]", "Au": "10 Pd at 2.75 to 2.79 Å and 2 Zn at 2.76 Å [anticuboctahedron]", "Zn": "10 Pd (2 at 2.74, 6 at 2.76 and 2 at 2.77 Å) and 2 Au at 2.76 Å [anticuboctahedron]"}, "lowest_mixture_of_other_formulas": [{"formula": "Pd8Zn", "space_group": "I4/mmm", "share_of_atoms": 0.562, "formation_energy_eV_per_atom": -0.166, "structure_is_from": "OQMD"}, {"formula": "Pd3Au", "space_group": "Pm-3m", "share_of_atoms": 0.25, "formation_energy_eV_per_atom": -0.055, "structure_is_from": "the Materials Project"}, {"formula": "Pd", "share_of_atoms": 0.188}], "energy_above_that_mixture_meV_per_atom": 25}, "notes_on_the_results": {"notes": ["The magnetic order is undecided, since the lowest states are too close to rank with confidence. DFT often gives a metal weak moments that the real one lacks, so this one's may not be real."]}, "run_times": {"relaxation_and_ground_state": ["The learned potential PET-MAD, first guess at the structure, which DFT may not use (16 atoms): 13 s on 4 vCPUs (AMD EPYC).", "r²SCAN single point, 2 runs (16 atoms): 52 s (128 k-points, light settings) and 59 s (48 k-points, spin-polarised) on 4 vCPUs (Intel Xeon).", "r²SCAN single point, 32 runs: from 12 s (16 atoms, 128 k-points, spin-polarised, light settings) to 4.9 min (32 atoms, 480 k-points, spin-polarised) on 16 vCPUs, summing to 26 min.", "r²SCAN relaxation, 2 runs (16 atoms, 5 steps): 31 s (180 k-points, spin-polarised) and 1.8 min (960 k-points) on 16 vCPUs.", "r²SCAN single point, 23 runs (spin-polarised, light settings): from 79 s (16 atoms, 128 k-points) to 5.8 min (32 atoms, 64 k-points) on 16 vCPUs, summing to 80 min.", "r²SCAN single point with band energies (16 atoms, 960 k-points, bands at 188 k-points, spin-polarised): 99 s on 16 vCPUs (AMD EPYC).", "r²SCAN single point with density of states (16 atoms, 108 k-points, 864-point k-mesh for the density of states, spin-polarised): 36 s on 16 vCPUs (AMD EPYC).", "r²SCAN+SOC single point with density of states (16 atoms, 108 k-points, 864-point k-mesh for the density of states): 4.2 min on 16 vCPUs (Intel Xeon).", "Together these used 31 vCPU-hours."]}}